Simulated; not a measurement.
{"formula": "TbAgTe2", "space_group": "P-42_1m", "property": "band gap", "method": {"name": "HSE06, without phonons or spin–orbit coupling, but for the values that name the coupling", "program": "our DFT code", "known_error": "In our tests on 80 compounds of Cu or Ag, HSE06 missed the measured gap by 0.35 eV on average, and was usually too narrow."}, "notes": ["HSE06's band edges were sought on its k-mesh, at points where the ground state's bands lie at or near their edges, and where its own levels pointed to a narrower gap. So a place that symmetry doesn't fix is usually taken from those bands, and is only rough.", "Real 4f levels can lie within the gap, and absorb light below it.", "Coordinates of k are in the reciprocal axes of the conventional cell.", "The remaining notes are on the crystal's structure and ground state.", "Tb is calculated as trivalent, with its 4f electrons held in the core, so their moment and levels are left out. Its PAW file is pslibrary's, regenerated with an added f projector that was set by agreement with VASP.", "The ground state's values with spin–orbit coupling are our DFT code's without it, plus the changes that VASP finds in r²SCAN, since our DFT code can't add it with our PAW files that hold 4f electrons in the core."], "structure": {"cell": {"a": 7.106, "c": 4.643}, "sites": [["Ag", "2a", 0, 0, 0], ["Tb", "2c", 0, 0.5, 0.1949], ["Te", "4e", 0.2031, 0.7031, 0.7099]], "relaxed_in": "r²SCAN+rVV10", "starting_structure": "a calculated one from the Materials Project"}, "values": {"band_gap_eV": 1.43, "gap_type": "indirect", "valence_top_at": "Γ", "conduction_bottom_at": "near k = (0, 0, 0.05)", "least_direct_gap_eV": 1.47, "least_direct_gap_at": "near k = (0, 0, 0.05)", "band_gap_with_spin_orbit_eV": 1.35, "least_direct_gap_with_spin_orbit_eV": 1.39}, "ground_state": {"method": "r²SCAN+rVV10", "program": "our DFT code", "energy_above_hull_meV_per_atom": 0, "band_gap_eV": 1.06, "band_gap_with_spin_orbit_eV": 0.98, "magnetic_order_without_4f_moments": "none"}, "notes_on_the_results": {"notes": ["At their nearest, the two edges' k-points lie 0.06 Å⁻¹ apart.", "The gap with spin–orbit coupling is HSE06's, less the 0.08 eV that the coupling takes from the gap in VASP's r²SCAN on this structure. That is only an estimate. The least direct gap with it is estimated in the same way. The coupling can't be added in our DFT code, since our PAW files with 4f electrons in the core are only scalar-relativistic."]}, "run_times": {"this_property": ["Our DFT code, HSE06 single point with band energies (8 atoms, 64 k-points, bands at 2 k-points): 67 s on 16 vCPUs (AMD EPYC)."]}}